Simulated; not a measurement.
{"material": "amorphous SiO₂/largely crystalline HfO₂ with an oxide layer of Li", "family": "dipole layers between amorphous silica and largely crystalline hafnia", "design": {"dopant": "Li", "codopant": null, "share": 50}, "added_cations_1e14_per_cm2": {"Li": 7.26}, "method": "Learned potentials made this structure. NEP89 quenched the two films, and PET-MAD relaxed them, and then, with every mass set to 25 u, melted the middle of the stack at 5000 K, held it at 3200 K for 4.5 ps, cooled it to 1400 K in 9 ps and then to 100 K, and relaxed it. r²SCAN at 500 eV (PAW, Γ point, dipole correction) then relaxed it for up to 12 steps, towards 0.12 eV/Å. Atoms tagged 0 stayed where the potentials put them, and those tagged 2 moved as one body. The undoped stacks' and crystalline oxides' values were calculated beforehand in the DFT code, with the same PAW files. A threshold shift is the vacuum step of a blank, which is the same stack with a layer of HfO₂, less this stack's.", "check_against_measurements": "This method missed its check: for six elements, differences between mean shifts were 0.32 V off, where 0.25 was allowed and predicting no change gives 0.44. That supports a large change's direction, and not its size. The other quantities are unchecked. No measured shift was compared for Li.", "limits": "There is no silicon channel, gate metal or fixed charge, and the layer was put at the interface by hand. The potentials have no explicit long-range electrostatics. PET-MAD's energies favour large dipoles more than r²SCAN's do, so it probably exaggerates differences between layers. The slab's free faces can set its gap. The melt's height is fixed by an assumed volume for each oxide, which the added thickness mostly repeats.", "note": "This is one small glass. Its step scatters from glass to glass by 0.6 to 1.2 V, depending on the layer, so only the mean of many is a prediction. A state's shares are as the DFT code divides it among the atoms, and another division would give other shares.", "zero_of_the_shifts": "The blank only adds HfO₂ to HfO₂, which should shift nothing, yet its vacuum step lies 0.26 ± 0.05 V from that of the stack with no layer, for an unknown cause. So the zero of these shifts is unsure by about that much, and those from the blank were mostly more negative than the measured ones.", "threshold_shift_of_all_cells_V": {"mean": -0.852, "standard_error": 0.079, "cells": 126, "mean_from_the_stack_with_no_layer": -0.586}, "r2SCAN": {"vacuum_step_hafnia_less_silica_eV": -0.487, "slab_gap_eV": 4.44, "highest_filled_state_shares": {"O": 0.95, "Si": 0.0, "Hf": 0.05, "Li": 0.0}, "lowest_empty_state_shares": {"O": 0.51, "Si": 0.06, "Hf": 0.37, "Li": 0.07}, "threshold_shift_V": -1.337, "largest_force_left_eV_per_angstrom": 0.085, "dopants": {"Li": {"effective_coordination_number": 3.1, "oxygen_bond_angstrom": 1.985, "share_of_its_oxygens_on_Si": 0.46, "share_of_its_oxygens_on_Hf": 0.71}}, "Si_O_Si_bridges": 44, "oxygens_on_one_Si": 8, "O_O_bonds": 0}, "structure_from_the_learned_potentials": {"cell_angstrom": [10.5, 10.5, 27.0], "elements": "O Si O O O O O O Si Si O O O Si O O O Si O O Si O O O Si Si O Si Si Si Si O O O O O O Si Si O Si O Si O O O O O Si Si O O O Si O O O Si O O Si O Si O O Si Si O O O O O Hf O O O Hf O O O O O O O O O Hf O Hf O O O O O O O Hf O O O O O Hf O Hf O O O Hf O Hf Hf Hf O O O Hf O Hf Hf O O O Hf Hf O Hf O Hf O O Hf O O O Hf O Hf Hf Hf O Hf O O Li O Li Li Li O Li O Li Li O Li", "tags": "110000110001111101010001101100011000100010010101110001001001010101101000212111222211222212122122111221111212222212121111211221222122111112122111111111111111", "positions_angstrom": [[8.121, 8.255, 12.125], [0.758, 1.173, 9.151], [7.84, 9.416, 5.558], [8.157, 5.403, 7.347], [1.144, 0.239, 5.805], [3.814, 4.537, 5.545], [6.458, 9.053, 10.392], [6.712, 0.94, 9.606], [5.002, 1.686, 6.08], [2.759, 5.348, 6.508], [5.724, 2.92, 5.334], [5.058, 2.958, 9.849], [4.301, 10.296, 9.58], [3.248, 0.074, 10.773], [7.914, 4.733, 12.065], [2.75, 6.557, 11.454], [7.448, 3.324, 8.856], [9.316, 5.108, 11.338], [1.737, 1.59, 7.927], [7.868, 2.931, 14.146], [8.158, 5.497, 5.72], [0.932, 2.723, 5.607], [3.029, 6.828, 5.926], [9.212, 5.012, 9.731], [9.675, 8.143, 11.693], [9.995, 9.21, 8.61], [9.983, 6.516, 11.738], [10.23, 2.46, 11.65], [6.322, 9.556, 6.124], [4.019, 7.942, 6.542], [8.679, 4.283, 8.398], [4.973, 5.694, 9.996], [0.128, 8.78, 12.789], [1.177, 5.092, 6.407], [6.14, 9.698, 7.742], [0.122, 8.522, 5.562], [8.606, 2.241, 11.81], [4.744, 5.787, 8.404], [5.435, 4.437, 5.789], [9.903, 0.354, 8.66], [4.085, 5.639, 11.405], [5.652, 0.36, 5.464], [0.051, 3.935, 6.185], [3.673, 4.047, 11.712], [9.838, 3.474, 7.579], [10.466, 4.082, 11.93], [8.956, 8.503, 7.598], [1.747, 0.352, 10.171], [7.542, 3.235, 12.61], [6.214, 2.32, 8.94], [4.578, 7.365, 7.979], [5.369, 8.294, 5.71], [9.338, 4.465, 5.231], [6.785, 9.142, 11.989], [8.583, 6.984, 5.32], [2.973, 9.179, 6.451], [0.166, 2.348, 10.086], [1.333, 9.26, 6.408], [5.412, 1.902, 7.625], [0.536, 1.522, 12.646], [9.041, 8.372, 5.976], [3.75, 1.451, 11.612], [1.845, 1.586, 6.307], [6.952, 0.06, 12.789], [5.596, 4.886, 7.351], [4.66, 2.803, 11.385], [5.892, 10.071, 9.289], [3.397, 1.702, 5.897], [9.868, 8.649, 10.132], [3.217, 5.222, 8.091], [0.969, 8.95, 7.965], [6.674, 5.241, 5.09], [6.556, 7.786, 21.483], [4.02, 6.088, 18.264], [0.012, 6.047, 21.857], [4.123, 2.622, 18.257], [8.164, 2.532, 16.138], [9.235, 4.242, 16.203], [2.454, 9.543, 21.904], [5.259, 9.535, 21.853], [2.772, 4.288, 20.08], [0.053, 4.299, 19.894], [1.306, 2.815, 17.458], [1.198, 5.793, 17.185], [2.454, 6.038, 21.898], [8.028, 0.789, 20.093], [6.554, 0.786, 21.48], [7.7, 9.54, 21.91], [0.243, 0.989, 17.783], [0.059, 0.79, 19.897], [3.73, 9.394, 14.468], [0.004, 2.55, 21.848], [2.778, 0.788, 20.089], [4.383, 7.662, 16.255], [5.309, 7.78, 19.895], [8.031, 7.793, 20.099], [5.643, 7.729, 17.834], [2.394, 6.807, 14.365], [4.518, 0.753, 16.04], [5.302, 4.285, 19.887], [2.448, 2.542, 21.899], [7.28, 0.686, 15.473], [3.076, 2.305, 16.397], [6.75, 8.718, 15.315], [5.24, 4.36, 17.776], [0.061, 7.804, 19.904], [7.081, 9.144, 17.883], [8.025, 4.294, 20.087], [3.892, 6.037, 20.37], [7.695, 2.54, 21.899], [9.143, 6.043, 20.383], [1.304, 4.292, 21.477], [5.728, 10.126, 14.488], [5.308, 0.782, 19.892], [4.226, 9.407, 18.236], [5.257, 6.031, 21.849], [0.102, 7.659, 17.7], [2.975, 9.415, 11.826], [10.458, 4.306, 17.749], [3.613, 7.824, 13.031], [5.253, 2.538, 21.846], [9.516, 7.963, 16.043], [2.281, 2.411, 14.679], [1.31, 7.793, 21.487], [1.305, 0.792, 21.482], [9.68, 0.923, 16.06], [3.894, 9.539, 20.376], [7.7, 6.036, 21.908], [9.138, 2.543, 20.374], [1.812, 8.178, 16.788], [0.01, 9.551, 21.868], [3.889, 2.539, 20.369], [1.962, 0.478, 16.885], [6.588, 3.05, 17.098], [9.794, 9.597, 18.112], [2.941, 6.252, 16.264], [9.3, 2.479, 18.198], [6.55, 4.287, 21.475], [3.31, 9.526, 16.472], [9.147, 9.543, 20.388], [2.779, 7.791, 20.092], [8.242, 9.556, 16.393], [9.39, 6.081, 18.279], [6.519, 5.968, 17.464], [1.123, 10.176, 12.199], [4.882, 6.251, 12.647], [8.307, 0.968, 13.597], [5.322, 0.952, 17.988], [0.658, 1.586, 14.602], [3.821, 4.37, 16.238], [8.214, 5.882, 16.71], [5.993, 2.855, 12.3], [1.304, 5.82, 12.327], [2.347, 2.36, 12.916], [5.497, 8.692, 12.851], [0.439, 7.936, 14.519]]}, "structure_after_r2SCAN": {"cell_angstrom": [10.5, 10.5, 27.0], "elements": "O Si O O O O O O Si Si O O O Si O O O Si O O Si O O O Si Si O Si Si Si Si O O O O O O Si Si O Si O Si O O O O O Si Si O O O Si O O O Si O O Si O Si O O Si Si O O O O O Hf O O O Hf O O O O O O O O O Hf O Hf O O O O O O O Hf O O O O O Hf O Hf O O O Hf O Hf Hf Hf O O O Hf O Hf Hf O O O Hf Hf O Hf O Hf O O Hf O O O Hf O Hf Hf Hf O Hf O O Li O Li Li Li O Li O Li Li O Li", "tags": "110000110001111101010001101100011000100010010101110001001001010101101000212111222211222212122122111221111212222212121111211221222122111112122111111111111111", "positions_angstrom": [[8.15, 8.25, 12.097], [0.748, 1.185, 9.137], [7.84, 9.416, 5.558], [8.157, 5.403, 7.347], [1.144, 0.239, 5.805], [3.814, 4.537, 5.545], [6.446, 9.036, 10.368], [6.712, 0.944, 9.604], [5.002, 1.686, 6.08], [2.759, 5.348, 6.508], [5.724, 2.92, 5.334], [5.042, 2.977, 9.804], [4.298, 10.327, 9.511], [3.249, 0.091, 10.706], [7.9, 4.806, 11.961], [2.781, 6.604, 11.375], [7.448, 3.324, 8.856], [9.347, 5.146, 11.302], [1.737, 1.59, 7.927], [7.92, 2.986, 13.974], [8.158, 5.497, 5.72], [0.932, 2.723, 5.607], [3.029, 6.828, 5.926], [9.249, 5.042, 9.695], [9.707, 8.157, 11.681], [9.995, 9.21, 8.61], [10.027, 6.539, 11.725], [10.171, 2.487, 11.561], [6.322, 9.556, 6.124], [4.019, 7.942, 6.542], [8.679, 4.283, 8.398], [5.002, 5.685, 9.983], [0.164, 8.831, 12.744], [1.177, 5.092, 6.407], [6.14, 9.698, 7.742], [0.122, 8.522, 5.562], [8.542, 2.304, 11.615], [4.744, 5.787, 8.404], [5.435, 4.437, 5.789], [9.903, 0.354, 8.66], [4.082, 5.648, 11.37], [5.652, 0.36, 5.464], [0.051, 3.935, 6.185], [3.629, 4.058, 11.649], [9.838, 3.474, 7.579], [10.441, 4.081, 11.906], [8.956, 8.503, 7.598], [1.731, 0.365, 10.154], [7.524, 3.297, 12.47], [6.215, 2.321, 8.935], [4.578, 7.365, 7.979], [5.369, 8.294, 5.71], [9.338, 4.465, 5.231], [6.822, 9.142, 11.954], [8.583, 6.984, 5.32], [2.973, 9.179, 6.451], [0.179, 2.398, 10.021], [1.333, 9.26, 6.408], [5.412, 1.902, 7.625], [0.441, 1.523, 12.557], [9.041, 8.372, 5.976], [3.74, 1.464, 11.548], [1.845, 1.586, 6.307], [7.001, 0.086, 12.692], [5.596, 4.886, 7.351], [4.632, 2.824, 11.334], [5.893, 10.078, 9.281], [3.397, 1.702, 5.897], [9.872, 8.653, 10.12], [3.217, 5.222, 8.091], [0.969, 8.95, 7.965], [6.674, 5.241, 5.09], [6.614, 7.942, 21.202], [4.051, 6.24, 17.973], [0.07, 6.203, 21.575], [4.159, 2.792, 17.974], [8.222, 2.667, 15.953], [9.269, 4.393, 15.931], [2.512, 9.699, 21.622], [5.317, 9.691, 21.572], [2.83, 4.444, 19.798], [0.111, 4.455, 19.612], [1.339, 2.984, 17.203], [1.228, 5.97, 17.002], [2.512, 6.194, 21.616], [8.086, 0.945, 19.811], [6.612, 0.942, 21.198], [7.758, 9.696, 21.628], [0.296, 1.161, 17.528], [0.117, 0.946, 19.615], [3.701, 9.562, 14.241], [0.062, 2.707, 21.566], [2.836, 0.944, 19.807], [4.303, 7.776, 15.951], [5.367, 7.936, 19.614], [8.089, 7.949, 19.818], [5.694, 7.945, 17.48], [2.328, 6.843, 14.149], [4.529, 0.905, 15.777], [5.36, 4.441, 19.606], [2.506, 2.698, 21.617], [7.3, 0.784, 15.318], [3.105, 2.471, 16.142], [6.564, 8.85, 15.454], [5.306, 4.533, 17.508], [0.119, 7.96, 19.622], [7.156, 9.349, 17.837], [8.083, 4.45, 19.805], [3.95, 6.193, 20.089], [7.753, 2.696, 21.617], [9.201, 6.199, 20.102], [1.362, 4.448, 21.195], [5.718, 10.255, 14.387], [5.366, 0.938, 19.611], [4.236, 9.533, 17.933], [5.315, 6.187, 21.567], [0.102, 7.798, 17.46], [3.007, 9.394, 11.71], [10.477, 4.47, 17.486], [3.66, 7.868, 12.947], [5.311, 2.694, 21.564], [9.413, 8.067, 15.866], [2.265, 2.627, 14.443], [1.368, 7.949, 21.205], [1.363, 0.948, 21.2], [9.72, 1.06, 15.821], [3.952, 9.695, 20.094], [7.758, 6.192, 21.626], [9.196, 2.699, 20.092], [1.706, 8.362, 16.392], [0.068, 9.707, 21.586], [3.947, 2.695, 20.088], [1.977, 0.653, 16.598], [6.632, 3.178, 16.89], [9.838, 9.76, 17.859], [2.964, 6.324, 16.055], [9.338, 2.638, 17.925], [6.608, 4.443, 21.194], [3.257, 9.651, 16.215], [9.205, 9.699, 20.106], [2.837, 7.947, 19.81], [8.25, 9.711, 16.304], [9.402, 6.219, 18.004], [6.546, 6.156, 17.158], [1.13, 10.237, 12.146], [4.885, 6.231, 12.62], [8.366, 1.026, 13.503], [5.379, 1.184, 17.704], [0.694, 1.66, 14.455], [3.89, 4.504, 15.961], [8.257, 6.103, 16.364], [5.965, 2.908, 12.239], [1.382, 6.041, 12.518], [2.258, 2.619, 12.687], [5.572, 8.68, 12.854], [0.553, 8.108, 14.499]]}, "run_times": ["melt and quench of 2 cells with the learned potential PET-MAD, 64 runs (156 atoms): 1,979 to 5,468 s each on 4 vCPUs (AMD EPYC, Intel Xeon).", "r²SCAN relaxation, 126 runs (156 atoms): 79 to 797 s each on 16 vCPUs (AMD EPYC, Intel Xeon).", "HSE06 single point, 4 runs (156 atoms): 360 to 636 s each on 16 vCPUs (AMD EPYC, Intel Xeon)."]}